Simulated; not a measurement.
{"material": "amorphous Al₀.₆Ta₀.₄O₁.₉ on Ge", "family": "amorphous insulators on silicon, germanium and other cubic channels", "design": {"channel": "Ge", "host": "Al", "guest": "Ta", "share": 0.4, "nitrogen": 0}, "what": "one periodic stack of amorphous Al₀.₆Ta₀.₄O₁.₉ and Ge(001), with two interfaces", "formula": "Al29Ta19Ge88O107", "method": "A stack is periodic, with two abrupt interfaces on Ge(001), and has no native oxide, interlayer, hydrogen or fixed charge. The insulator has just enough extra anions to take the electrons of the faces' cut bonds. The insulator was melted and quenched between the faces by the learned potential PET-MAD, with every mass set to 25 u, under restraints that keep the channel whole, its back bonds free of anions, the anions apart and the film unpolarised. Then r²SCAN relaxed it for up to about eight steps at one k-point, with the channel's inner planes held, and lined up the two sides by the potentials at their atoms. The insulator's edges are medians over 6 cells of the glass alone, which PET-MAD quenched and r²SCAN relaxed. They are from PBE0 with 1/ε∞ of exact exchange, in one snapshot of PET-MAD's zero-point and 300 K vibrations. The channel's edges are HSE06's at r²SCAN's lattice, with the valence edge raised as spin–orbit coupling raises r²SCAN's. The code is our DFT code, but for the channel's lattice and spin–orbit shift and the glass's ε∞, which are VASP's.", "check_against_measurements": {"summary": "This method failed its check, against internal photoemission from one group on 12 channels and photoemission from seven groups on silicon. Between channels, a change in the insulator's conduction edge over the channel's valence edge was 0.68 eV off (root mean square), where 0.5 was allowed and predicting no change gives 0.70. A change of insulator was 0.69 eV off for electrons, against 0.64, and 0.87 for holes, against 0.92. Without silica, both were about twice as far off as predicting no change. Against internal photoemission, the conduction edges of insulators other than silica lay 0.5 eV too low on silicon, on average, and 0.5 eV too high on germanium. Barriers for holes were 0.7 eV too high on average, and Al₂O₃'s and HfO₂'s on silicon 0.9 to 2.3 eV too high. Nine of the alloy channels weren't compared, SiGe among them. The channel's gap, which the barrier for electrons subtracts, is unchecked, as are the density, the permittivity and the bonds.", "properties": {}}, "caveats": ["The potential feels no long-range field, and it sets where the ions near the interface end up, and so the interface's dipole. Melting eight pairs again in r²SCAN moved their mean barriers by up to 0.7 eV, and the standard errors leave that out.", "A stack has a gap if r²SCAN gives it over 0.3 eV at its one k-point. The others are averaged in, and the mean is unsound if they are the majority.", "By our own rule, a cell is partly crystallised if its cations' strongest Bragg peak is over half a perfect crystal's. Glassy ones have 0.15 to 0.4 of it, and some lie between.", "The hybrid's gaps of these glasses can miss those of real films by about 2 eV either way. Silica's is 9.9 eV against a measured 8.9 (Afanas'ev and Stesmans, 2000)."], "against_photoemission": "This very pair wasn't compared. In the check's Al₂O₃ on Ge, the insulator's conduction edge over the channel's valence edge is 0.58 eV above one group's measured value, and the barrier for holes is 0.48 eV above what follows from that group's gap of the insulator. This design may miss by another amount.", "this_stack": {"electron_barrier_ev": 2.431, "hole_barrier_ev": 3.438, "r2scan_gap_at_one_k_point_ev": 0.565}, "mean_of_all_stacks": {"electron_barrier_ev": 2.31, "hole_barrier_ev": 3.56, "percent_with_a_gap": 100.0}, "partly_crystallised": false, "strongest_bragg_peak_of_the_cations": 0.19, "mean_atom_of_the_channel_faces": {"bonds_to_insulator_anions": 1.938, "bonds_to_insulator_cations": 0.0, "bonds_along_the_face": 0.0, "share_with_under_four_bonds": 0.062}, "largest_force_left_ev_angstrom": 0.06, "quench_ps": 13.8, "structure_from_learned_potential": {"lattice_angstrom": [[11.361, 0.0, 0.0], [0.0, 11.361, 0.0], [0.0, 0.0, 33.599]], "sites_fractional": [["Ge", 0.9653, 0.96, 0.4246], ["Ge", 0.2714, 0.2765, 0.4175], ["Ge", 0.9967, 0.4916, 0.4208], ["Ge", 0.2844, 0.7879, 0.425], ["Ge", 0.5105, 0.9855, 0.4282], ["Ge", 0.7878, 0.2745, 0.4204], ["Ge", 0.4673, 0.5012, 0.4239], ["Ge", 0.7508, 0.7354, 0.4205], ["Ge", 0.1275, 0.3793, 0.3765], ["Ge", 0.3873, 0.1211, 0.3846], ["Ge", 0.1277, 0.8787, 0.3835], ["Ge", 0.3702, 0.6384, 0.3785], ["Ge", 0.6252, 0.3837, 0.3859], ["Ge", 0.8797, 0.1184, 0.3803], ["Ge", 0.6264, 0.869, 0.3807], ["Ge", 0.878, 0.6208, 0.3779], ["Ge", 0.001, 0.2465, 0.3379], ["Ge", 0.2523, 0.0042, 0.3407], ["Ge", 0.0059, 0.7517, 0.3393], ["Ge", 0.2521, 0.506, 0.3369], ["Ge", 0.5041, 0.2525, 0.3412], ["Ge", 0.7484, 0.999, 0.339], ["Ge", 0.5022, 0.7518, 0.3373], ["Ge", 0.7469, 0.4981, 0.3386], ["Ge", 0.125, 0.125, 0.2959], ["Ge", 0.375, 0.375, 0.2959], ["Ge", 0.125, 0.625, 0.2959], ["Ge", 0.375, 0.875, 0.2959], ["Ge", 0.625, 0.125, 0.2959], ["Ge", 0.875, 0.375, 0.2959], ["Ge", 0.625, 0.625, 0.2959], ["Ge", 0.875, 0.875, 0.2959], ["Ge", 0.0, 0.0, 0.2536], ["Ge", 0.25, 0.25, 0.2536], ["Ge", 0.0, 0.5, 0.2536], ["Ge", 0.25, 0.75, 0.2536], ["Ge", 0.5, 0.0, 0.2536], ["Ge", 0.75, 0.25, 0.2536], ["Ge", 0.5, 0.5, 0.2536], ["Ge", 0.75, 0.75, 0.2536], ["Ge", 0.125, 0.375, 0.2113], ["Ge", 0.375, 0.125, 0.2113], ["Ge", 0.125, 0.875, 0.2113], ["Ge", 0.375, 0.625, 0.2113], ["Ge", 0.625, 0.375, 0.2113], ["Ge", 0.875, 0.125, 0.2113], ["Ge", 0.625, 0.875, 0.2113], ["Ge", 0.875, 0.625, 0.2113], ["Ge", 0.0, 0.25, 0.1691], ["Ge", 0.25, 0.0, 0.1691], ["Ge", 0.0, 0.75, 0.1691], ["Ge", 0.25, 0.5, 0.1691], ["Ge", 0.5, 0.25, 0.1691], ["Ge", 0.75, 0.0, 0.1691], ["Ge", 0.5, 0.75, 0.1691], ["Ge", 0.75, 0.5, 0.1691], ["Ge", 0.125, 0.125, 0.1268], ["Ge", 0.375, 0.375, 0.1268], ["Ge", 0.125, 0.625, 0.1268], ["Ge", 0.375, 0.875, 0.1268], ["Ge", 0.625, 0.125, 0.1268], ["Ge", 0.875, 0.375, 0.1268], ["Ge", 0.625, 0.625, 0.1268], ["Ge", 0.875, 0.875, 0.1268], ["Ge", 0.0105, 0.9934, 0.0872], ["Ge", 0.2473, 0.2504, 0.0864], ["Ge", 0.9973, 0.504, 0.0816], ["Ge", 0.2496, 0.7527, 0.0825], ["Ge", 0.5012, 0.9963, 0.0833], ["Ge", 0.7588, 0.2452, 0.0842], ["Ge", 0.5075, 0.4925, 0.0871], ["Ge", 0.7486, 0.753, 0.0813], ["Ge", 0.1263, 0.3697, 0.0424], ["Ge", 0.3729, 0.1271, 0.0463], ["Ge", 0.1298, 0.8874, 0.0392], ["Ge", 0.3894, 0.6237, 0.0477], ["Ge", 0.6302, 0.3685, 0.0441], ["Ge", 0.8987, 0.1218, 0.046], ["Ge", 0.625, 0.8826, 0.0362], ["Ge", 0.8769, 0.6329, 0.0365], ["Ge", 0.0449, 0.2153, 0.9977], ["Ge", 0.2605, 0.0193, 0.9961], ["Ge", 0.9687, 0.8055, 0.9986], ["Ge", 0.2845, 0.4748, 0.0103], ["Ge", 0.4818, 0.2603, 0.0042], ["Ge", 0.7677, 0.0208, 0.0014], ["Ge", 0.5232, 0.715, 0.9991], ["Ge", 0.7361, 0.5021, 0.0005], ["O", 0.3725, 0.3818, 0.4375], ["O", 0.7613, 0.2052, 0.4652], ["O", 0.6042, 0.7227, 0.8394], ["O", 0.8194, 0.2334, 0.8967], ["O", 0.9393, 0.6973, 0.6156], ["O", 0.6004, 0.0336, 0.4665], ["Ta", 0.1502, 0.582, 0.7226], ["O", 0.5862, 0.8945, 0.6509], ["O", 0.6766, 0.8129, 0.7605], ["O", 0.7266, 0.5976, 0.6532], ["O", 0.449, 0.7822, 0.6084], ["O", 0.9289, 0.2088, 0.7424], ["O", 0.3393, 0.2915, 0.9033], ["O", 0.2375, 0.7166, 0.4672], ["O", 0.6294, 0.5817, 0.9046], ["O", 0.2026, 0.6655, 0.908], ["O", 0.4741, 0.4211, 0.8471], ["Al", 0.8373, 0.1274, 0.7756], ["O", 0.5893, 0.4714, 0.5236], ["O", 0.3833, 0.3739, 0.9874], ["O", 0.0122, 0.9982, 0.471], ["O", 0.0672, 0.2311, 0.6779], ["O", 0.6016, 0.458, 0.7051], ["O", 0.7868, 0.5043, 0.5781], ["O", 0.9596, 0.9985, 0.8897], ["O", 0.0446, 0.7938, 0.9545], ["Ta", 0.6232, 0.9799, 0.7603], ["O", 0.3049, 0.9619, 0.5937], ["O", 0.5293, 0.0192, 0.895], ["O", 0.4384, 0.7255, 0.9557], ["Ta", 0.3546, 0.9902, 0.732], ["Al", 0.3325, 0.637, 0.9355], ["Al", 0.2185, 0.1911, 0.9152], ["Al", 0.3483, 0.6701, 0.5928], ["O", 0.4983, 0.1196, 0.6247], ["O", 0.0778, 0.9259, 0.5441], ["O", 0.3065, 0.5281, 0.7154], ["O", 0.9253, 0.796, 0.7448], ["O", 0.3459, 0.5574, 0.6289], ["Al", 0.7972, 0.4657, 0.8027], ["Al", 0.0753, 0.6286, 0.6274], ["Al", 0.5413, 0.3155, 0.8142], ["O", 0.8373, 0.7632, 0.8981], ["O", 0.4513, 0.5784, 0.4716], ["Al", 0.9113, 0.8568, 0.6255], ["O", 0.226, 0.8857, 0.7386], ["O", 0.8304, 0.7448, 0.822], ["O", 0.1666, 0.4214, 0.8984], ["O", 0.6294, 0.6077, 0.985], ["O", 0.5519, 0.9412, 0.8114], ["O", 0.7543, 0.9686, 0.8539], ["O", 0.7389, 0.1373, 0.9689], ["O", 0.6979, 0.7447, 0.5976], ["O", 0.4631, 0.8636, 0.7501], ["O", 0.5278, 0.3365, 0.5785], ["Al", 0.0823, 0.1496, 0.7229], ["Ta", 0.4795, 0.1931, 0.9056], ["O", 0.2303, 0.5523, 0.9677], ["O", 0.5126, 0.652, 0.6718], ["Al", 0.9457, 0.9683, 0.5177], ["O", 0.8481, 0.9089, 0.5827], ["O", 0.1733, 0.8587, 0.8145], ["O", 0.0639, 0.4745, 0.6284], ["O", 0.1122, 0.6614, 0.6775], ["O", 0.9134, 0.1545, 0.8205], ["O", 0.6859, 0.11, 0.7936], ["O", 0.0535, 0.4548, 0.7277], ["O", 0.4403, 0.2906, 0.7741], ["Ta", 0.1623, 0.8842, 0.5882], ["Al", 0.7967, 0.6246, 0.6083], ["O", 0.5495, 0.191, 0.8484], ["Ta", 0.2948, 0.2175, 0.779], ["O", 0.0606, 0.9146, 0.6281], ["O", 0.2387, 0.5741, 0.8393], ["O", 0.7491, 0.2729, 0.5462], ["O", 0.5203, 0.6112, 0.7683], ["O", 0.8973, 0.3778, 0.4348], ["O", 0.9638, 0.2543, 0.9568], ["O", 0.5718, 0.3289, 0.9137], ["O", 0.3952, 0.8865, 0.4433], ["Ta", 0.4512, 0.9629, 0.6302], ["O", 0.5447, 0.2291, 0.5072], ["Ta", 0.9831, 0.3392, 0.6471], ["Al", 0.5948, 0.6097, 0.4983], ["Al", 0.9858, 0.7218, 0.9139], ["O", 0.3626, 0.7411, 0.816], ["O", 0.9796, 0.5753, 0.9265], ["Al", 0.5331, 0.4668, 0.8956], ["O", 0.6221, 0.74, 0.5239], ["O", 0.3362, 0.0647, 0.7895], ["O", 0.5166, 0.0659, 0.7295], ["Al", 0.3051, 0.6096, 0.4964], ["Ta", 0.1815, 0.342, 0.5079], ["O", 0.8512, 0.8879, 0.6699], ["O", 0.0401, 0.2994, 0.5324], ["O", 0.132, 0.2564, 0.7629], ["Ta", 0.9457, 0.1555, 0.874], ["O", 0.3504, 0.6343, 0.5437], ["Ta", 0.2251, 0.7466, 0.854], ["O", 0.2621, 0.31, 0.8258], ["O", 0.3278, 0.3312, 0.5313], ["O", 0.8587, 0.8471, 0.4309], ["O", 0.327, 0.8366, 0.8848], ["Ta", 0.293, 0.4343, 0.8628], ["O", 0.0473, 0.7756, 0.8682], ["O", 0.6577, 0.3963, 0.7903], ["Ta", 0.6782, 0.1394, 0.5088], ["O", 0.3926, 0.5268, 0.9051], ["O", 0.8564, 0.9051, 0.9815], ["O", 0.1186, 0.6859, 0.7639], ["Al", 0.5903, 0.7413, 0.6375], ["Al", 0.8935, 0.9264, 0.7154], ["O", 0.4413, 0.3558, 0.6587], ["O", 0.3469, 0.9406, 0.9635], ["Ta", 0.0848, 0.857, 0.7679], ["Al", 0.5299, 0.2748, 0.6259], ["Al", 0.6814, 0.3941, 0.5733], ["O", 0.9669, 0.931, 0.8048], ["O", 0.098, 0.2029, 0.8844], ["Al", 0.0002, 0.3392, 0.7599], ["O", 0.9343, 0.256, 0.6032], ["O", 0.3595, 0.9643, 0.6756], ["Al", 0.8041, 0.7289, 0.7704], ["Al", 0.6146, 0.0405, 0.8468], ["O", 0.4892, 0.167, 0.9617], ["O", 0.8576, 0.3935, 0.6765], ["O", 0.8709, 0.1008, 0.5284], ["O", 0.7689, 0.404, 0.963], ["O", 0.7889, 0.0115, 0.7413], ["Ta", 0.7272, 0.6606, 0.8699], ["O", 0.187, 0.716, 0.599], ["O", 0.6444, 0.0042, 0.5438], ["Al", 0.4831, 0.3543, 0.5302], ["O", 0.1745, 0.1438, 0.9681], ["O", 0.1905, 0.247, 0.4622], ["O", 0.3223, 0.0853, 0.9019], ["Al", 0.9038, 0.2357, 0.5519], ["O", 0.786, 0.5243, 0.8497], ["Al", 0.8093, 0.2634, 0.9481], ["Al", 0.6257, 0.5103, 0.7528], ["Al", 0.1227, 0.5378, 0.9274], ["O", 0.7666, 0.5775, 0.7649], ["Ta", 0.7194, 0.8552, 0.549], ["Ta", 0.5066, 0.7561, 0.7936], ["Ta", 0.8942, 0.8823, 0.852], ["Al", 0.3891, 0.9507, 0.9127], ["O", 0.0314, 0.9963, 0.73], ["O", 0.2527, 0.1298, 0.7245], ["O", 0.6698, 0.3483, 0.6302], ["O", 0.8345, 0.8596, 0.51], ["O", 0.1909, 0.4981, 0.4942], ["O", 0.9267, 0.3987, 0.7979], ["Al", 0.7138, 0.4498, 0.6672], ["O", 0.6804, 0.6375, 0.4534], ["Ta", 0.4272, 0.5128, 0.6747]]}, "structure_after_r2scan": {"lattice_angstrom": [[11.361, 0.0, 0.0], [0.0, 11.361, 0.0], [0.0, 0.0, 33.599]], "sites_fractional": [["Ge", 0.9601, 0.9585, 0.4265], ["Ge", 0.2582, 0.2763, 0.4149], ["Ge", 0.9786, 0.493, 0.4378], ["Ge", 0.2776, 0.7787, 0.4239], ["Ge", 0.5011, 0.9768, 0.4279], ["Ge", 0.778, 0.2675, 0.4201], ["Ge", 0.4601, 0.4923, 0.4212], ["Ge", 0.7497, 0.7244, 0.421], ["Ge", 0.1061, 0.3935, 0.3796], ["Ge", 0.381, 0.1199, 0.3835], ["Ge", 0.1224, 0.8765, 0.384], ["Ge", 0.3655, 0.6332, 0.3771], ["Ge", 0.6219, 0.3798, 0.3847], ["Ge", 0.8784, 0.1176, 0.3806], ["Ge", 0.6247, 0.8642, 0.3803], ["Ge", 0.8851, 0.6076, 0.3783], ["Ge", 0.0011, 0.248, 0.3388], ["Ge", 0.249, 0.0001, 0.3405], ["Ge", 0.0015, 0.7482, 0.3398], ["Ge", 0.2446, 0.4994, 0.3374], ["Ge", 0.501, 0.25, 0.3406], ["Ge", 0.7479, 0.9968, 0.3393], ["Ge", 0.4995, 0.7484, 0.3371], ["Ge", 0.7463, 0.4978, 0.3388], ["Ge", 0.125, 0.125, 0.2959], ["Ge", 0.375, 0.375, 0.2959], ["Ge", 0.125, 0.625, 0.2959], ["Ge", 0.375, 0.875, 0.2959], ["Ge", 0.625, 0.125, 0.2959], ["Ge", 0.875, 0.375, 0.2959], ["Ge", 0.625, 0.625, 0.2959], ["Ge", 0.875, 0.875, 0.2959], ["Ge", 0.0, 0.0, 0.2536], ["Ge", 0.25, 0.25, 0.2536], ["Ge", 0.0, 0.5, 0.2536], ["Ge", 0.25, 0.75, 0.2536], ["Ge", 0.5, 0.0, 0.2536], ["Ge", 0.75, 0.25, 0.2536], ["Ge", 0.5, 0.5, 0.2536], ["Ge", 0.75, 0.75, 0.2536], ["Ge", 0.125, 0.375, 0.2113], ["Ge", 0.375, 0.125, 0.2113], ["Ge", 0.125, 0.875, 0.2113], ["Ge", 0.375, 0.625, 0.2113], ["Ge", 0.625, 0.375, 0.2113], ["Ge", 0.875, 0.125, 0.2113], ["Ge", 0.625, 0.875, 0.2113], ["Ge", 0.875, 0.625, 0.2113], ["Ge", 0.0, 0.25, 0.1691], ["Ge", 0.25, 0.0, 0.1691], ["Ge", 0.0, 0.75, 0.1691], ["Ge", 0.25, 0.5, 0.1691], ["Ge", 0.5, 0.25, 0.1691], ["Ge", 0.75, 0.0, 0.1691], ["Ge", 0.5, 0.75, 0.1691], ["Ge", 0.75, 0.5, 0.1691], ["Ge", 0.125, 0.125, 0.1268], ["Ge", 0.375, 0.375, 0.1268], ["Ge", 0.125, 0.625, 0.1268], ["Ge", 0.375, 0.875, 0.1268], ["Ge", 0.625, 0.125, 0.1268], ["Ge", 0.875, 0.375, 0.1268], ["Ge", 0.625, 0.625, 0.1268], ["Ge", 0.875, 0.875, 0.1268], ["Ge", 0.0085, 0.9954, 0.0872], ["Ge", 0.2475, 0.2505, 0.0865], ["Ge", 0.9947, 0.5059, 0.0819], ["Ge", 0.2477, 0.7539, 0.083], ["Ge", 0.4989, 0.9971, 0.0833], ["Ge", 0.7552, 0.2494, 0.0845], ["Ge", 0.504, 0.4947, 0.0867], ["Ge", 0.7463, 0.7534, 0.0806], ["Ge", 0.1246, 0.3714, 0.0434], ["Ge", 0.371, 0.1277, 0.0451], ["Ge", 0.1261, 0.8873, 0.0386], ["Ge", 0.3834, 0.6245, 0.0467], ["Ge", 0.6258, 0.3708, 0.0429], ["Ge", 0.8942, 0.1245, 0.0467], ["Ge", 0.6189, 0.8828, 0.0353], ["Ge", 0.8732, 0.6318, 0.0353], ["Ge", 0.0373, 0.2228, 0.999], ["Ge", 0.2517, 0.0238, 0.9957], ["Ge", 0.9648, 0.8058, 0.9985], ["Ge", 0.2782, 0.4763, 0.0096], ["Ge", 0.4761, 0.2632, 0.0028], ["Ge", 0.7646, 0.0214, 0.003], ["Ge", 0.5148, 0.7155, 0.9979], ["Ge", 0.7286, 0.5049, 0.999], ["O", 0.3653, 0.3746, 0.4351], ["O", 0.7436, 0.1874, 0.4627], ["O", 0.59, 0.7185, 0.8353], ["O", 0.8131, 0.2305, 0.8974], ["O", 0.9264, 0.687, 0.6124], ["O", 0.5881, 0.0129, 0.4684], ["Ta", 0.1306, 0.575, 0.7188], ["O", 0.5725, 0.8785, 0.6518], ["O", 0.6557, 0.8077, 0.7576], ["O", 0.6972, 0.5971, 0.6477], ["O", 0.4434, 0.7655, 0.6064], ["O", 0.9066, 0.2048, 0.7388], ["O", 0.3249, 0.2952, 0.9014], ["O", 0.2316, 0.705, 0.4661], ["O", 0.611, 0.5839, 0.9014], ["O", 0.1885, 0.6655, 0.9068], ["O", 0.4532, 0.422, 0.8434], ["Al", 0.8197, 0.1197, 0.7721], ["O", 0.5754, 0.4562, 0.5226], ["O", 0.3785, 0.3774, 0.9865], ["O", 0.9938, 0.9869, 0.4746], ["O", 0.0483, 0.2286, 0.6749], ["O", 0.5884, 0.4533, 0.7028], ["O", 0.767, 0.4991, 0.5757], ["O", 0.9436, 0.9978, 0.8858], ["O", 0.0322, 0.7962, 0.9527], ["Ta", 0.6034, 0.9752, 0.7568], ["O", 0.301, 0.9484, 0.5911], ["O", 0.5119, 0.0196, 0.8919], ["O", 0.4256, 0.7231, 0.955], ["Ta", 0.3346, 0.9879, 0.7278], ["Al", 0.3192, 0.636, 0.934], ["Al", 0.2039, 0.1963, 0.9146], ["Al", 0.3407, 0.6559, 0.5906], ["O", 0.4914, 0.1077, 0.6245], ["O", 0.0722, 0.9111, 0.5412], ["O", 0.2864, 0.5181, 0.7134], ["O", 0.9024, 0.7943, 0.7403], ["O", 0.3329, 0.5438, 0.6267], ["Al", 0.7788, 0.463, 0.7999], ["Al", 0.0646, 0.6195, 0.6228], ["Al", 0.5201, 0.3151, 0.8111], ["O", 0.8211, 0.7622, 0.8953], ["O", 0.446, 0.5687, 0.4691], ["Al", 0.9025, 0.849, 0.619], ["O", 0.2056, 0.8839, 0.735], ["O", 0.816, 0.7413, 0.819], ["O", 0.1501, 0.4211, 0.8973], ["O", 0.626, 0.6147, 0.9835], ["O", 0.5338, 0.9379, 0.8085], ["O", 0.7355, 0.965, 0.8514], ["O", 0.7389, 0.1391, 0.9702], ["O", 0.6944, 0.7491, 0.5962], ["O", 0.4425, 0.8619, 0.7477], ["O", 0.5124, 0.3226, 0.5771], ["Al", 0.0628, 0.1457, 0.7194], ["Ta", 0.4651, 0.1946, 0.9032], ["O", 0.2192, 0.5503, 0.9664], ["O", 0.4911, 0.6438, 0.6721], ["Al", 0.9238, 0.9502, 0.5216], ["O", 0.8555, 0.8934, 0.572], ["O", 0.1525, 0.8497, 0.8105], ["O", 0.053, 0.4657, 0.6233], ["O", 0.0974, 0.6523, 0.6729], ["O", 0.8945, 0.1531, 0.8172], ["O", 0.6694, 0.102, 0.7908], ["O", 0.0338, 0.4479, 0.7239], ["O", 0.4201, 0.2891, 0.771], ["Ta", 0.1575, 0.8714, 0.5846], ["Al", 0.7829, 0.6207, 0.6046], ["O", 0.5321, 0.1903, 0.8449], ["Ta", 0.2746, 0.2156, 0.7759], ["O", 0.0534, 0.901, 0.6241], ["O", 0.217, 0.5744, 0.8377], ["O", 0.7352, 0.2663, 0.5439], ["O", 0.4996, 0.6074, 0.7655], ["O", 0.8753, 0.3735, 0.4391], ["O", 0.9572, 0.2743, 0.9596], ["O", 0.5569, 0.3313, 0.9081], ["O", 0.388, 0.8769, 0.4422], ["Ta", 0.444, 0.9503, 0.6279], ["O", 0.5333, 0.214, 0.506], ["Ta", 0.9671, 0.3363, 0.6433], ["Al", 0.5846, 0.5941, 0.4969], ["Al", 0.9692, 0.7238, 0.9128], ["O", 0.3474, 0.7398, 0.8159], ["O", 0.9653, 0.5779, 0.9262], ["Al", 0.5151, 0.4689, 0.8913], ["O", 0.6024, 0.7252, 0.5232], ["O", 0.3152, 0.0634, 0.7865], ["O", 0.4964, 0.0632, 0.7267], ["Al", 0.3004, 0.5972, 0.4943], ["Ta", 0.1702, 0.3282, 0.5065], ["O", 0.8408, 0.8882, 0.6628], ["O", 0.0254, 0.2881, 0.53], ["O", 0.1096, 0.2496, 0.7602], ["Ta", 0.9322, 0.1549, 0.8705], ["O", 0.3473, 0.6191, 0.5416], ["Ta", 0.2065, 0.7467, 0.8527], ["O", 0.2423, 0.3092, 0.823], ["O", 0.3144, 0.3092, 0.5305], ["O", 0.8556, 0.8423, 0.4233], ["O", 0.3046, 0.8432, 0.8828], ["Ta", 0.2736, 0.4336, 0.8604], ["O", 0.0301, 0.7761, 0.8667], ["O", 0.6382, 0.395, 0.7879], ["Ta", 0.6675, 0.1251, 0.5079], ["O", 0.3755, 0.5281, 0.9019], ["O", 0.8502, 0.9039, 0.983], ["O", 0.0957, 0.6821, 0.7591], ["Al", 0.5809, 0.725, 0.6374], ["Al", 0.8742, 0.9236, 0.7097], ["O", 0.4278, 0.3447, 0.658], ["O", 0.3346, 0.9449, 0.9619], ["Ta", 0.0645, 0.8519, 0.7639], ["Al", 0.5167, 0.2645, 0.625], ["Al", 0.6638, 0.3859, 0.5703], ["O", 0.9471, 0.929, 0.8011], ["O", 0.0831, 0.2, 0.8836], ["Al", 0.979, 0.3342, 0.7564], ["O", 0.9156, 0.2505, 0.6007], ["O", 0.3458, 0.9537, 0.6724], ["Al", 0.7851, 0.7273, 0.7676], ["Al", 0.5966, 0.0394, 0.843], ["O", 0.482, 0.1728, 0.9592], ["O", 0.8431, 0.4017, 0.6714], ["O", 0.8519, 0.0907, 0.5284], ["O", 0.7511, 0.4058, 0.9605], ["O", 0.7687, 0.0066, 0.7366], ["Ta", 0.7118, 0.6584, 0.8669], ["O", 0.1783, 0.7022, 0.5949], ["O", 0.6274, 0.9917, 0.5457], ["Al", 0.4684, 0.3365, 0.5288], ["O", 0.165, 0.1506, 0.9682], ["O", 0.1813, 0.2386, 0.4598], ["O", 0.3075, 0.0903, 0.9013], ["Al", 0.8886, 0.2281, 0.5492], ["O", 0.7681, 0.5203, 0.8472], ["Al", 0.8042, 0.2664, 0.9485], ["Al", 0.6071, 0.5085, 0.7503], ["Al", 0.1082, 0.5382, 0.9267], ["O", 0.7477, 0.5755, 0.7624], ["Ta", 0.6995, 0.8426, 0.545], ["Ta", 0.4878, 0.753, 0.7907], ["Ta", 0.8767, 0.8812, 0.849], ["Al", 0.372, 0.954, 0.9106], ["O", 0.0109, 0.9934, 0.726], ["O", 0.2346, 0.1274, 0.7207], ["O", 0.6545, 0.343, 0.6279], ["O", 0.8053, 0.8543, 0.5034], ["O", 0.1901, 0.4834, 0.4933], ["O", 0.9085, 0.3966, 0.7946], ["Al", 0.6954, 0.4473, 0.6637], ["O", 0.6815, 0.628, 0.4551], ["Ta", 0.4097, 0.5026, 0.6736]]}, "definitions": "The barrier for holes is the channel's valence edge less the insulator's, and that for electrons is the insulator's conduction edge less the channel's. By our own rule, the glass's valence edge passes over one filled level for every 20 anions, which in oxides usually puts it 0.2 to 0.7 eV under the highest, and with nitrogen can put it further. Its conduction edge passes over up to as many empty levels that are spread over fewer than ten atoms.", "run_times": ["r²SCAN and HSE06 on the channel's crystal in our DFT code (8 atoms): 44 s on 16 vCPUs (Intel Xeon).", "melt, quench and vibrations of the glass with PET-MAD, 6 runs (110 atoms): 2,132 to 2,252 s each on 4 vCPUs (AMD EPYC).", "r²SCAN relaxation of the glass in our DFT code, 6 runs (110 atoms): 205 to 323 s each on 16 vCPUs (AMD EPYC, Intel Xeon).", "levels of the glass in our DFT code, once with HSE06 and twice with dielectric-dependent PBE0, 6 runs (110 atoms): 183 to 778 s each on 16 vCPUs (AMD EPYC, Intel Xeon).", "melt and quench of the insulator on the channel with PET-MAD, 10 runs (243 atoms): 1,032 to 1,824 s each on 16 vCPUs (AMD EPYC).", "r²SCAN relaxation of the stack in our DFT code, 10 runs (243 atoms): 218 to 941 s each on 16 vCPUs (AMD EPYC, Intel Xeon)."]}